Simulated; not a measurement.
{"formula": "K2ZnPH", "space_group": "P2_1/m", "property": "orbital make-up of the electronic states", "method": {"name": "r²SCAN, with Löwdin's projections of the states", "program": "our DFT code", "known_error": "In our tests on 61 crystals, our DFT code and VASP agreed within 0.05 eV on a centre and 1 point on a share nine times in ten, but another choice of orbitals often changes a share by 10 to 60% of itself, and typically moves a centre by 0.1 eV, or by 0.3 for an early metal's d and 0.7 for a metal's p."}, "notes": ["Our DFT code projects the states on free atoms' orbitals, made orthogonal by Löwdin's method, and our own script averages over energy, so counts and shares are approximate.", "A shell's centre is the mean energy of the middle 80% of its filled states, over all its element's atoms, and its marks are the means around their 10% and 90% points. Its count includes its share of the bonds, so a formally empty shell has one too.", "In our tests against measurement (in arXiv:1505.05245 and arXiv:2007.11150), r²SCAN put the d states of Zn and Cd 1.6 to 3.2 eV too high.", "Energies are from the valence-band top, and states are counted down to −12 eV, or −17 for K 3p, Zn 3d and P 3p. A shell may have gaps between its marks, so its centre is a mean and needn't be a level. Weight in a distant band can pull a mark far out, and the centre too.", "The shares of the highest filled and the lowest empty state are means over any states that are degenerate with them. Those within 0.3 eV can differ, since a flatter band nearby can outweigh that state.", "The remaining notes are on the crystal's structure and ground state.", "The gap in r²SCAN is typically 20 to 30% too narrow, by our tests."], "caution": "Some of these results are doubtful; see the notes after them.", "values": {"filled_shells": {"K 3p": {"electrons_per_atom": 6.0, "centre_eV": -14.19, "lower_mark_eV": -14.4, "upper_mark_eV": -14.1}, "Zn 3d": {"electrons_per_atom": 10.0, "centre_eV": -6.54, "lower_mark_eV": -6.8, "upper_mark_eV": -6.1}, "P 3p": {"electrons_per_atom": 4.8, "centre_eV": -0.9, "lower_mark_eV": -3.4, "upper_mark_eV": -0.2}, "H 1s": {"electrons_per_atom": 1.6, "centre_eV": -3.4, "lower_mark_eV": -5.9, "upper_mark_eV": -0.6}}, "shares_within_0.3_eV_of_the_valence_band_top_percent": {"P 3p": 87, "Zn 3d": 2, "H 1s": 2, "the rest": 8}, "shares_within_0.3_eV_of_the_conduction_band_bottom_percent": {"P 3p": 4, "the rest": 96}, "shares_of_the_highest_filled_state_percent": {"P 3p": 94, "Zn 3d": 2, "the rest": 5}, "shares_of_the_lowest_empty_state_percent": {"P 3p": 1, "the rest": 98}}, "structure": {"cell": {"a": 6.825, "b": 4.04, "c": 9.349, "beta": 109.65}, "sites": [["K", "2e", 0.1848, 0.25, 0.4056], ["K", "2e", 0.2253, 0.25, 0.9531], ["Zn", "2e", 0.5353, 0.25, 0.7519], ["P", "2e", 0.6401, 0.25, 0.2865], ["H", "2e", 0.7996, 0.25, 0.8248]], "relaxed_in": "r²SCAN", "starting_structure": "a calculated one from the Alexandria database"}, "ground_state": {"method": "r²SCAN", "program": "our DFT code", "energy_above_hull_meV_per_atom": 28, "magnetic_order": "none"}, "notes_on_the_results": {"notes": ["The highest energy at which K 3p holds most of the states is −13.98 eV, and the next band begins 4.35 eV above that.", "The rest of the states lies in shells that aren't named, such as most elements' outer s, or in no orbital, as between the atoms. At the conduction-band bottom it is so large that the named shells are a poor description. Most metals' empty p shells aren't projected on, so their neighbours' counts and shares take in part of that weight."]}, "run_times": {"this_property": ["Our DFT code, r²SCAN single point with density of states (10 atoms, 72 k-points, 882-point k-mesh for the density of states): 35 s on 16 vCPUs (Intel Xeon)."]}}